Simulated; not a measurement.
{"formula": "FrRuF6", "space_group": "R-3m", "property": "band gap", "method": {"name": "HSE06, without phonons or spin–orbit coupling", "program": "dft", "known_error": "In our one test on a magnet of a 4d or 5d metal HSE06's gap was about 2 eV wider than the measured one, and in 44 magnetic insulators of 3d metals it missed by 0.7 eV on average."}, "notes": ["Whether the gap is direct is judged in the zone of the magnetic cell, which is twice as large as the crystal's primitive cell and folds its bands.", "Excitations within a partly filled d shell can absorb light far below this gap.", "Spin–orbit coupling, which is left out, may change this gap.", "The remaining notes are on the crystal's structure and ground state.", "Nearly all the compounds of Fr from which the hull is built are copies of like elements' compounds, so a missing competing phase is likelier than usual.", "The magnetic orders were compared without spin–orbit coupling, which is strong on Ru, and can change which is lowest.", "r²SCAN can choose the wrong magnetic order, or give one to a crystal that really has none."], "values": {"band_gap_eV": 3.91, "gap_type": "indirect, but nearly direct", "least_direct_gap_eV": 3.93, "band_gap_with_spin_orbit_eV": null}, "structure": {"cell": {"a": 8.12, "c": 8.151}, "sites": [["Fr", "3a", 0, 0, 0], ["Ru", "3b", 0, 0, 0.5], ["F", "18h", 0.1077, 0.8923, 0.6343]], "relaxed_in": "r²SCAN", "starting_structure": "a guess, made by putting other elements into another crystal's structure, with its cell estimated from like compounds, by learned potentials and a fit to DFT's volumes"}, "ground_state": {"method": "r²SCAN", "program": "dft", "energy_above_hull_meV_per_atom": 0, "band_gap_eV": 2.29, "band_gap_with_spin_orbit_eV": 2.18, "magnetic_order": "antiferromagnetic"}, "notes_on_the_results": {"notes": ["HSE06 with spin–orbit coupling isn't set up here for magnets. The change that the coupling makes in r²SCAN would leave a gap of 3.80 eV, but what it does to this partly filled shell there needn't hold in HSE06."]}, "run_times": {"this_property": ["HSE06 single point with band energies (16 atoms, 3×3×3 k-mesh, bands at 5 k-points, spin-polarised): 38 s on 32 vCPUs (AMD EPYC)."]}}